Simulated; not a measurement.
{"formula": "Ca4AgAuN2", "space_group": "Amm2", "property": "band gap", "method": {"name": "HSE06, without phonons or spin–orbit coupling, but for the values that name the coupling", "program": "dft", "known_error": "In our tests HSE06 closed several narrow gaps, of up to 0.3 eV, and an optical one of 0.75 eV. A zero can also be false where the real crystal has a lower symmetry."}, "notes": ["The calculation keeps the crystal's symmetry, so it could miss a gap that needs orbitals or charges to order, or atoms to pair."], "caution": "The crystal's structure or ground state is in some doubt; see the notes after the results.", "values": {"band_gap_eV": 0.0, "band_gap_with_spin_orbit_eV": 0.0}, "structure": {"cell": {"a": 4.917, "b": 3.543, "c": 18.259}, "sites": [["Ca", "2a", 0, 0, 0], ["Ca", "2a", 0, 0, 0.1775], ["Ca", "2b", 0.5, 0, 0.3891], ["Ca", "2b", 0.5, 0, 0.5669], ["Ag", "2a", 0, 0, 0.8223], ["Au", "2b", 0.5, 0, 0.7447], ["N", "2a", 0, 0, 0.5897], ["N", "2b", 0.5, 0, 0.9764]], "relaxed_in": "r²SCAN", "starting_structure": "a calculated one from the Open Quantum Materials Database"}, "ground_state": {"method": "r²SCAN", "program": "dft", "energy_above_hull_meV_per_atom": 0, "band_gap_eV": 0.0, "band_gap_with_spin_orbit_eV": 0.0, "magnetic_order": "none"}, "notes_on_the_results": {"notes": ["The bands touch, cross or nearly do, so any gap is under 0.05 eV.", "The band edges aren't followed once the gap has closed, so how far the bands overlap or have crossed is unknown.", "When HSE06 is made self-consistent with spin–orbit coupling, any gap is still under 0.05 eV.", "The remaining notes are on the crystal's structure and ground state.", "The ground state's bands, in r²SCAN, touch or overlap only slightly, and that functional can close a real gap."]}, "run_times": {"this_property": ["HSE06 single point with band energies (8 atoms, 120 k-points, bands at 6 k-points): 22 s on 16 vCPUs (AMD EPYC).", "HSE06 single point (8 atoms, 120 k-points): 18 s on 16 vCPUs (AMD EPYC).", "HSE06+SOC single point with band energies (8 atoms, 120 k-points, bands at 2 k-points): 4.0 min on 16 vCPUs (AMD EPYC).", "Together these used 75 vCPU-minutes."]}}